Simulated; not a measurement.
{"formula": "CsReF8", "space_group": "P4/nmm", "property": "lattice thermal conductivity", "of": {"temperature_K": 600}, "method": {"name": "the phonons' Boltzmann equation with three-phonon, four-phonon and isotope scattering, and wave-like tunnelling between branches, on forces from r²SCAN", "program": "The DFT code, phono3py 4.13 and FourPhonon 1.3, with our own scripts for the force constants", "known_error": "In our tests near 300 K, some in PBEsol, crystals that were too anharmonic for this method or had imaginary modes came out at 0.3 to 4 times the measured value."}, "notes": ["The crystal is taken as perfectly ordered, and any mixing of its elements on one kind of site, as in a solid solution, would usually lower the conductivity, and greatly if their masses differ widely.", "An element's sites are numbered in the order in which the structure lists them.", "Wavevectors q are in the reciprocal axes of the conventional cell.", "The values leave out spin–orbit coupling.", "The remaining notes are on the crystal's structure and ground state.", "The gap of a halide in r²SCAN is typically 25 to 35% too narrow, by our tests."], "caution": "Some of these results are doubtful; see the notes after them.", "values": {"conductivity_W_per_m_K": null}, "structure": {"origin_choice": 2, "cell": {"a": 7.871, "c": 5.106}, "sites": [["Cs", "2a", 0.75, 0.25, 0], ["Re", "2c", 0.25, 0.25, 0.3856], ["F", "8i", 0.25, 0.0467, 0.583], ["F", "8j", 0.1068, 0.1068, 0.1816]], "relaxed_in": "r²SCAN", "starting_structure": "a calculated one from the Materials Project"}, "ground_state": {"method": "r²SCAN", "program": "dft", "energy_above_hull_meV_per_atom": 0, "magnetic_order": "none"}, "notes_on_the_results": {"notes": ["The conductivity isn't settled, since at 600 K the calculated widths of its phonons are on average 79.4% of their frequencies, counting none as over 100%, and we trust this perturbation theory only up to 8%. Without four-phonon scattering, whose calculated rates are unsure once they are so high, the mean width would be 20.0%. The fitted force constants give no imaginary phonon.", "The solution itself came to 1.54 W/(m K), as a mean over directions. That and the figures below may be far off, and count as no values. In our tests, crystals that were too anharmonic mostly came out at 0.4 to 0.9 times their measured conductivities, but CuI at 4 times. The force constants were fitted to the forces in 64 randomly displaced supercells, with Born charges found by perturbation theory with r²SCAN.", "By direction, the solution came to 1.63 W/(m K) in the plane of a and b, and 1.35 along c.", "The heat capacity is 2.45 MJ/(m³ K). In displacements as large as classical thermal motion's, the cubic forces are 21% of the harmonic ones. The strongest bonds set that figure, which says little of a loosely held atom. Over all the modes, most of which carry little heat, the phonons' widths are on average 79.4% of their frequencies, and would be 20.0% without four-phonon scattering. Four-phonon collisions make 81% of the scattering of those that carry the heat.", "Half of the heat is carried by phonons below 328 cm⁻¹, and nine tenths below 603, in a spectrum that reaches 682 and whose widest gap runs from 97 to 245. Half is carried by free paths of over 0.04 nm, in modes that hold 2.4% of the heat capacity. Half is carried by phonons that are faster than 0.86 km/s, and half by those that live longer than 0.06 ps. These medians follow whichever modes still carry the heat, so more scattering can raise them.", "By frequency, 74% of the heat is carried below 400 cm⁻¹, and from there, in steps of 100 cm⁻¹, the shares are 11, 5 and 11%. By branch, counted from the lowest at each wavevector, the first 6 carry 2, 1, 0, 0, 1 and 0%, and the other 54 together 97%.", "These are the 8 modes with the largest shares of the heat on this mesh of 441 wavevectors, each with its number of equivalent wavevectors, its frequency, speed and lifetime, and their joint share: branch 29 at q = (2/7, 1/7, 2/9), ×16, 320 cm⁻¹, 1.0 km/s, 0.17 ps, 2.6%; branch 30 at q = (2/7, 1/7, 2/9), ×16, 327 cm⁻¹, 1.3 km/s, 0.10 ps, 2.4%; branch 30 at q = (3/7, 2/7, 1/3), ×16, 330 cm⁻¹, 0.86 km/s, 0.18 ps, 2.0%; branch 30 at q = (3/7, 1/7, 2/9), ×16, 324 cm⁻¹, 1.2 km/s, 0.09 ps, 1.8%; branch 29 at q = (3/7, 1/7, 2/9), ×16, 321 cm⁻¹, 1.1 km/s, 0.10 ps, 1.8%; branch 29 at q = (3/7, 2/7, 1/3), ×16, 328 cm⁻¹, 0.85 km/s, 0.16 ps, 1.7%; branch 29 at q = (1/7, 1/7, 2/9), ×8, 320 cm⁻¹, 1.0 km/s, 0.22 ps, 1.6%; branch 30 at q = (1/7, 0, 1/9), ×8, 326 cm⁻¹, 2.2 km/s, 0.05 ps, 1.6%. The modes nearest Γ also stand for the longer waves that the mesh misses, so their shares, and those of the lowest frequencies, depend on the mesh. The four-phonon rates are sampled at random, so the lifetime and share of a mode that is scattered mostly that way can be far off.", "It would be 6% higher without four-phonon scattering, the same with one isotope of each element, and the same by relaxation times. Tunnelling between modes gives 100% of it, or 1.5 W/(m K), which is left out of the shares of the heat above. In grains of 100 nm, whose walls scatter every phonon, it is 1.54 W/(m K), or 100% as much. That includes 1.5 W/(m K) of tunnelling, which was calculated again with the walls' scattering added to the modes' widths. Of the heat in those grains, tunnelling aside, half is carried below 328 cm⁻¹ and nine tenths below 603, and the lowest three branches carry 2%. With tunnelling, the conductivity within such a grain is 1.63 W/(m K) along a, 1.63 along b and 1.35 along c. Tunnelling isn't calculated again for the mean values without four-phonon scattering and with one isotope of each element, but is held at 1.5 W/(m K).", "By the fitted force constants, the lowest optical mode at Γ is 14 cm⁻¹, with 88% of its kinetic energy on F (54% on F1 and 34% on F2) and 10% on Cs; and the lowest mode of the waves that double the cell, at M, is 9 cm⁻¹, with 79% of its kinetic energy on F (59% on F1 and 20% on F2) and 14% on Re. Under 40 cm⁻¹ the fit can be off by tens of cm⁻¹, and can hide a weak instability. A mode can be low because its atoms are heavy, so these shares needn't show which atom is held most loosely.", "At 600 K its phonons are strongly damped. Heat then also shifts their frequencies, which is left out, and can change the value by a third or more.", "In its harmonic spectrum, by frozen waves, a mode at Γ or on the zone's boundary is too soft, beside the calculation's noise, to be sure of its frequency or that it's real."]}, "run_times": {"this_property": ["Drawing of randomly displaced supercells: 2 s on 4 vCPUs (AMD EPYC).", "r²SCAN single point, 58 runs: from 7 s (100 atoms, 2 k-points) to 25 s (100 atoms, 2×2×2 k-mesh) on 16 vCPUs, summing to 11 min.", "r²SCAN single point, 10 runs: from 10 s to 24 s (both of those: 60 atoms, 4 k-points) on 4 vCPUs (AMD EPYC), summing to 3.2 min.", "r²SCAN DFPT permittivity and Born charges with their ground state (20 atoms, 48 k-points, further k-points of its own for the field's response): 15 s on 16 vCPUs (AMD EPYC).", "phono3py and FourPhonon, phonon Boltzmann transport with three-phonon scattering and randomly sampled four-phonon processes, after a fit of force constants to given forces (20 atoms, 441 three-phonon q-points): 3.5 min on 16 vCPUs (AMD EPYC).", "Together these used 4.2 vCPU-hours."]}}